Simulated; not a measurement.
{"formula": "SrGd2Al2O7", "space_group": "I4/mmm", "property": "phonon spectrum", "method": {"name": "harmonic phonons by finite displacements in r²SCAN", "program": "Our DFT code for the forces and phonopy 4.13 for the interpolation, with our own scripts for the force constants and sums", "known_error": "In our tests of r²SCAN, 11 of 136 crystals with a measured structure had an imaginary mode, and in 7 crystals whose lowest mode was at 20i to 73i cm⁻¹, VASP's lay within 9 cm⁻¹ of it."}, "notes": ["The force constants are from frozen waves at 5 distinct wavevectors, on a superlattice that is at least 7 Å across.", "Its magnetic state has less symmetry than its space group, as has any distortion that comes with it, which can split modes, and where it makes two kinds of one named point, the softer is listed.", "The LO–TO splitting is from Born charges and ε∞ found by perturbation theory in our DFT code with PBEsol, on the crystal as relaxed in PBEsol, so the longitudinal modes and the highest frequency are less sure than the rest.", "The optical frequencies at Γ are without the shift of the longitudinal modes.", "The zone's boundary is listed only where a wave doubles the cell.", "The dispersion's lines are in the reciprocal axes of the conventional cell, and run from Γ up to the wave that doubles the primitive cell. A point with * is interpolated, which is least sure for the lowest branches, and can make a real mode imaginary. At ζ = 0 the longitudinal modes have their shift for that direction. On a superlattice under 10 Å across, a low mode with * can be off by half or more, as one was in our test of HfVGe. The moments make some equivalent directions unlike. Each line is only one of those, and its indices don't say which.", "A negative frequency is an imaginary one.", "Wavevectors q are in the reciprocal axes of the conventional cell.", "The remaining notes are on the crystal's structure and ground state.", "The gap in r²SCAN is typically 20 to 30% too narrow, by our tests.", "r²SCAN can choose the wrong magnetic order, or give one to a crystal that really has none."], "caution": "Some of these results are doubtful; see the notes after them.", "structure": {"cell": {"a": 3.707, "c": 19.732}, "sites": [["Sr", "2a", 0, 0, 0], ["Gd", "4e", 0, 0, 0.1815], ["Al", "4e", 0, 0, 0.4053], ["O", "2b", 0, 0, 0.5], ["O", "4e", 0, 0, 0.2964], ["O", "8g", 0, 0.5, 0.104]], "relaxed_in": "r²SCAN", "starting_structure": "a calculated one from the Materials Project"}, "values": {"has_imaginary_modes": true, "most_imaginary_frequency_cm-1": -57, "most_imaginary_at": "q = (1/2, 1/2, 0)", "highest_frequency_cm-1": 800, "optical_frequencies_at_gamma_cm-1": [81, 82, 110, 110, 157, 171, 171, 190, 216, 216, 228, 276, 276, 323, 325, 325, 346, 349, 357, 359, 359, 453, 453, 459, 459, 472, 602, 635, 714, 715, 715, 716, 716], "highest_longitudinal_frequency_at_gamma_cm-1": 771, "frequencies_at_zone_boundary_cm-1": {"q = (1/2, 1/2, 0)": [-57, 56, 75, 95, 127, 153, 157, 158, 163, 178, 192, 196, 198, 233, 271, 293, 296, 339, 348, 414, 425, 445, 456, 461, 479, 518, 520, 546, 547, 563, 563, 572, 583, 611, 789, 800], "q = (0, 0, 1)": [61, 61, 64, 64, 96, 110, 110, 117, 174, 174, 201, 201, 214, 237, 291, 291, 318, 318, 324, 344, 359, 359, 359, 454, 454, 459, 459, 472, 606, 606, 633, 714, 714, 716, 716, 760], "q = (1/2, 0, 1/2)": [96, 96, 117, 119, 127, 132, 144, 153, 176, 181, 229, 239, 247, 260, 316, 325, 335, 359, 370, 387, 411, 411, 424, 424, 427, 466, 479, 518, 529, 610, 615, 645, 703, 705, 719, 750]}, "dispersion_cm-1": {"(ζ, 0, 0)": {"ζ = 0": [0, 0, 0, 81, 82, 110, 114, 157, 171, 190, 216, 216, 228, 263, 276, 288, 323, 325, 325, 346, 349, 357, 359, 359, 453, 453, 459, 473, 585, 602, 635, 714, 715, 715, 716, 771], "ζ = 1/2*": [96, 96, 117, 118, 127, 133, 144, 153, 163, 205, 219, 229, 247, 268, 326, 328, 335, 336, 381, 387, 407, 415, 423, 424, 427, 459, 489, 509, 534, 607, 619, 644, 703, 705, 719, 750], "ζ = 1": [61, 61, 64, 64, 96, 110, 110, 117, 174, 174, 201, 201, 214, 237, 291, 291, 318, 318, 324, 344, 359, 359, 359, 454, 454, 459, 459, 472, 606, 606, 633, 714, 714, 716, 716, 760]}, "(ζ, ζ, 0)": {"ζ = 0": [0, 0, 0, 81, 82, 110, 114, 157, 171, 190, 216, 216, 228, 263, 276, 288, 323, 325, 325, 346, 349, 357, 359, 359, 453, 453, 459, 473, 585, 602, 635, 714, 715, 715, 716, 771], "ζ = 1/4*": [84, 96, 96, 105, 112, 138, 143, 149, 168, 173, 199, 244, 255, 276, 293, 306, 318, 333, 339, 350, 396, 422, 423, 433, 450, 473, 495, 513, 556, 578, 612, 635, 640, 641, 785, 793], "ζ = 1/2": [-57, 56, 75, 95, 127, 153, 157, 158, 163, 178, 192, 196, 198, 233, 271, 293, 296, 339, 348, 414, 425, 445, 456, 461, 479, 518, 520, 546, 547, 563, 563, 572, 583, 611, 789, 800]}, "(0, 0, ζ)": {"ζ = 0": [0, 0, 0, 81, 82, 110, 110, 171, 171, 181, 190, 216, 216, 239, 276, 276, 323, 325, 325, 346, 357, 359, 359, 453, 453, 459, 459, 473, 593, 602, 635, 715, 715, 716, 716, 754], "ζ = 1/2*": [35, 35, 54, 77, 77, 110, 110, 151, 172, 172, 207, 208, 208, 238, 283, 283, 322, 322, 324, 345, 358, 359, 359, 453, 453, 459, 459, 472, 599, 604, 634, 714, 714, 716, 716, 757], "ζ = 1": [61, 61, 64, 64, 96, 110, 110, 117, 174, 174, 201, 201, 214, 237, 291, 291, 318, 318, 324, 344, 359, 359, 359, 454, 454, 459, 459, 472, 606, 606, 633, 714, 714, 716, 716, 760]}}, "density_of_states": {"bin_width_cm-1": 50, "percent_of_modes": [0, 8, 10, 10, 6, 8, 8, 8, 7, 9, 4, 5, 6, 3, 2, 5, 0], "percent_imaginary": 0.1}, "mean_frequency_cm-1": null, "zero_point_energy_meV_per_atom": null, "vibrational_entropy_J_per_K_mol_atoms": null, "isochoric_heat_capacity_J_per_K_mol_atoms": null}, "ground_state": {"method": "r²SCAN", "program": "our DFT code", "energy_above_hull_meV_per_atom": 0, "magnetic_order": "antiferromagnetic"}, "notes_on_the_results": {"notes": ["There are imaginary modes at 2 of the 5 wavevectors that were calculated. The lowest calculated mode is 57i cm⁻¹ at q = (1/2, 1/2, 0). It has 58% of its kinetic energy on O and 40% on Gd, and moves the atoms mostly perpendicular to c. O moves furthest. So the crystal would distort at 0 K, unless zero-point motion prevents it. Heat can make such a structure stable, which harmonic phonons can't show.", "The sums over the modes don't count as values, since they need every mode to be real. With every imaginary mode, which is 0.1% of all, taken as a real one of the same size, the sums over the zone give a mean frequency of 361 cm⁻¹, a zero-point energy of 67.2 meV per atom, and at 298 K an entropy of 19.5 and a heat capacity of 19.0 J/(K·mol of atoms).", "The forces are those of its calculated antiferromagnetic order at 0 K."]}, "run_times": {"this_property": ["Our DFT code, r²SCAN single point (24 atoms, 36 k-points, spin-polarised): 25 s on 4 vCPUs (AMD EPYC).", "Our DFT code, r²SCAN single point, 53 runs (spin-polarised): from 11 s (24 atoms, 36 k-points) to 36 s (48 atoms, 18 k-points) on 16 vCPUs (AMD EPYC), summing to 20 min.", "Our DFT code, PBEsol single point (24 atoms, 36 k-points, spin-polarised): 15 s on 4 vCPUs (AMD EPYC).", "Our DFT code, PBEsol single point (24 atoms, 189 k-points, spin-polarised): 19 s on 16 vCPUs (AMD EPYC).", "Our DFT code, PBEsol relaxation (24 atoms, 36 k-points, spin-polarised, 6 steps): 12 s on 16 vCPUs (AMD EPYC).", "Our DFT code, PBEsol single point with band energies, 3 runs (24 atoms, 189 k-points, spin-polarised): from 12 s (bands at 8 k-points) to 22 s (bands at 74 k-points) on 16 vCPUs (AMD EPYC), summing to 48 s.", "Our DFT code, PBEsol DFPT permittivity and Born charges with their ground state (24 atoms, 36 k-points, 240-point k-mesh for the field's response in a reduced basis, spin-polarised): 3.6 min on 16 vCPUs (AMD EPYC).", "phonopy, phonon spectrum and thermal properties from given force constants (12 atoms): 4 s on 4 vCPUs (AMD EPYC).", "phonopy, phonon density of states from given force constants (12 atoms): 2 s on 4 vCPUs (AMD EPYC).", "phonopy, phonon dispersion from given force constants (12 atoms): 1 s on 4 vCPUs (AMD EPYC).", "Together these used 6.7 vCPU-hours."]}}